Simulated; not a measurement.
{"formula": "Ba6Pt2AgAu", "space_group": "R3", "property": "Bader charges", "method": {"name": "r²SCAN, with Bader's analysis of the density", "program": "our DFT code", "known_error": "In our tests on over 100 crystals, our DFT code's and VASP's mean charges of an element differed by 0.01 e in the median, and by about 0.3 e at most, in perchlorates, where our DFT code's match a calculation with all the electrons."}, "notes": ["A Bader charge is not an oxidation state: in a salt it's usually smaller, and in an alloy it also counts how the atoms share the space.", "Our own script averages the atoms' charges, and gives any maximum of the density on a bond between two like atoms of a non-metal or metalloid to those atoms.", "Electrons between the atoms, as in an electride, count as an atom's unless the density has a maximum there.", "The values leave out spin–orbit coupling."], "values": {"mean_charges_e": {"Ba": 1.08, "Pt": -1.78, "Ag": -1.37, "Au": -1.52}, "mean_basin_volumes_Å3": {"Ba": 37.6, "Pt": 45.9, "Ag": 52.7, "Au": 50.8}}, "structure": {"cell": {"a": 8.095, "c": 22.253}, "sites": [["Ba", "9b", 0.0054, 0.3652, 0], ["Ba", "9b", 0.008, 0.6302, 0.5013], ["Pt", "3a", 0, 0, 0.248], ["Pt", "3a", 0, 0, 0.7457], ["Ag", "3a", 0, 0, 0.4356], ["Au", "3a", 0, 0, 0.9323]], "relaxed_in": "r²SCAN", "starting_structure": "a calculated one from the Alexandria database"}, "ground_state": {"method": "r²SCAN", "program": "our DFT code", "energy_above_hull_meV_per_atom": 52, "magnetic_order": "none"}, "run_times": {"this_property": ["Our DFT code, r²SCAN single point with Bader charges (10 atoms, 6×6×6 k-mesh): 23 s on 16 vCPUs (AMD EPYC)."]}}